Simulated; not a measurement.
{"material": "amorphous SiO₂/largely crystalline HfO₂ with an oxide layer of 50% Lu and 50% V", "family": "dipole layers between amorphous silica and largely crystalline hafnia", "design": {"dopant": "V", "codopant": "Lu", "share": 50}, "added_cations_1e14_per_cm2": {"Lu": 3.63, "V": 3.63}, "method": "Learned potentials made this structure. NEP89 quenched the two films, and PET-MAD relaxed them, and then, with every mass set to 25 u, melted the middle of the stack at 5000 K, held it at 3200 K for 4.5 ps, cooled it to 1400 K in 9 ps and then to 100 K, and relaxed it. r²SCAN at 500 eV (PAW, Γ point, dipole correction) then relaxed it for up to 12 steps, towards 0.12 eV/Å. Atoms tagged 0 stayed where the potentials put them, and those tagged 2 moved as one body. The undoped stacks' and crystalline oxides' values were calculated beforehand in the DFT code, with the same PAW files. A threshold shift is the vacuum step of a blank, which is the same stack with a layer of HfO₂, less this stack's.", "check_against_measurements": "This method missed its check: for six elements, differences between mean shifts were 0.32 V off, where 0.25 was allowed and predicting no change gives 0.44. That supports a large change's direction, and not its size. The other quantities are unchecked. No measured shift was compared for Lu. No measured shift was compared for V.", "limits": "There is no silicon channel, gate metal or fixed charge, and the layer was put at the interface by hand. The potentials have no explicit long-range electrostatics. PET-MAD's energies favour large dipoles more than r²SCAN's do, so it probably exaggerates differences between layers. The slab's free faces can set its gap. The melt's height is fixed by an assumed volume for each oxide, which the added thickness mostly repeats.", "note": "This is one small glass. Its step scatters from glass to glass by 0.6 to 1.2 V, depending on the layer, so only the mean of many is a prediction. A state's shares are as the DFT code divides it among the atoms, and another division would give other shares.", "zero_of_the_shifts": "The blank only adds HfO₂ to HfO₂, which should shift nothing, yet its vacuum step lies 0.26 ± 0.05 V from that of the stack with no layer, for an unknown cause. So the zero of these shifts is unsure by about that much, and those from the blank were mostly more negative than the measured ones. This layer's mean shift is negative from the blank and positive from the stack with no layer, so the calculation doesn't show which way it moves a threshold.", "threshold_shift_of_all_cells_V": {"mean": -0.132, "standard_error": 0.076, "cells": 128, "mean_from_the_stack_with_no_layer": 0.132}, "r2SCAN": {"vacuum_step_hafnia_less_silica_eV": -0.866, "slab_gap_eV": 2.473, "highest_filled_state_shares": {"O": 0.96, "Si": 0.0, "Hf": 0.04, "V": 0.0, "Lu": 0.0}, "lowest_empty_state_shares": {"O": 0.29, "Si": 0.0, "Hf": 0.02, "V": 0.68, "Lu": 0.01}, "threshold_shift_V": -0.752, "largest_force_left_eV_per_angstrom": 0.118, "dopants": {"Lu": {"effective_coordination_number": 5.53, "oxygen_bond_angstrom": 2.207, "share_of_its_oxygens_on_Si": 0.22, "share_of_its_oxygens_on_Hf": 0.74}, "V": {"effective_coordination_number": 3.78, "oxygen_bond_angstrom": 1.706, "share_of_its_oxygens_on_Si": 0.12, "share_of_its_oxygens_on_Hf": 0.69}}, "Si_O_Si_bridges": 44, "oxygens_on_one_Si": 8, "O_O_bonds": 0}, "structure_from_the_learned_potentials": {"cell_angstrom": [10.5, 10.5, 29.0], "elements": "O O O O Si O Si O O O O O Si O O Si Si Si O Si Si O O O Si O Si O O Si O O O Si O O O O O Si Si O O Si O O O O O Si Si O O O O O O Si Si O Si O O O Si Si O O Si O O Si O O Hf Hf O O O O O O O O O Hf Hf O Hf O Hf Hf Hf Hf O O Hf O Hf O O O O O O O O Hf Hf O Hf Hf Hf O O O Hf O O O O O O Hf O Hf O O O O O O Hf Hf O O O Hf O O O O Hf Hf O O O O V V O Lu O O O O O O O O Lu O V O V Lu Lu O", "tags": "101100001101111010111001000011101101111100010001011101000000111001010010112112121122211212111222212212111212222211222221211211111212212111122212111111111111111111111111", "positions_angstrom": [[3.754, 8.538, 9.788], [8.443, 6.073, 7.637], [4.483, 2.446, 12.904], [4.877, 10.493, 11.317], [9.724, 2.888, 8.118], [2.887, 0.908, 7.823], [4.263, 3.494, 6.791], [10.034, 6.24, 5.627], [0.772, 9.072, 9.955], [10.486, 0.766, 11.181], [4.219, 4.968, 6.124], [9.597, 6.44, 10.194], [3.782, 1.755, 8.972], [5.521, 6.416, 9.646], [10.296, 9.154, 12.523], [7.697, 0.242, 5.648], [3.908, 3.192, 11.563], [8.454, 5.959, 6.004], [7.43, 0.948, 10.911], [2.602, 5.804, 12.182], [5.937, 7.432, 12.781], [3.634, 6.554, 7.985], [2.22, 6.694, 5.821], [1.107, 6.424, 12.078], [1.938, 1.7, 6.736], [7.77, 4.581, 5.414], [6.352, 8.117, 5.908], [4.83, 7.526, 5.763], [7.543, 4.851, 9.883], [6.06, 0.348, 10.279], [5.166, 4.03, 10.939], [3.028, 2.708, 6.034], [8.919, 8.885, 8.834], [8.876, 5.474, 9.103], [8.655, 2.882, 6.931], [9.179, 2.027, 9.399], [4.618, 8.125, 12.146], [4.984, 9.08, 20.004], [3.264, 2.097, 10.5], [8.98, 1.475, 10.896], [7.491, 9.409, 8.291], [9.236, 10.458, 5.204], [0.541, 7.594, 7.722], [0.752, 9.793, 11.402], [6.641, 9.567, 5.176], [3.904, 3.24, 8.383], [10.012, 4.357, 8.753], [6.583, 9.511, 9.601], [6.643, 8.289, 7.49], [3.987, 6.933, 9.511], [6.161, 5.303, 10.622], [2.359, 9.742, 11.765], [7.672, 0.173, 7.282], [8.89, 2.242, 12.35], [0.144, 10.117, 7.489], [0.609, 8.67, 5.321], [5.844, 3.1, 6.62], [0.024, 8.908, 8.57], [0.727, 7.261, 6.121], [7.322, 1.73, 5.096], [10.132, 5.865, 11.663], [2.604, 4.085, 12.066], [3.202, 6.148, 10.685], [1.306, 0.767, 5.564], [0.179, 10.134, 5.859], [3.841, 9.233, 11.268], [0.671, 2.4, 7.537], [6.383, 6.074, 12.049], [3.73, 6.478, 6.388], [7.495, 7.1, 5.362], [5.303, 1.198, 9.119], [7.357, 3.101, 6.002], [10.068, 5.428, 20.174], [4.908, 8.787, 16.399], [7.401, 7.076, 23.476], [9.023, 1.667, 18.552], [10.413, 1.812, 20.238], [8.549, 1.826, 23.904], [7.852, 10.229, 18.447], [8.875, 3.578, 22.091], [5.634, 7.345, 14.379], [2.236, 8.703, 19.58], [3.298, 5.322, 23.901], [0.901, 3.573, 21.898], [0.862, 8.826, 23.857], [0.954, 10.413, 19.691], [9.096, 8.171, 13.705], [8.55, 8.824, 23.904], [6.181, 0.187, 19.732], [6.15, 3.578, 21.891], [3.819, 1.826, 17.79], [3.84, 9.045, 18.275], [1.083, 7.132, 19.853], [7.401, 3.576, 23.477], [3.304, 8.83, 23.9], [6.108, 8.828, 23.845], [4.74, 8.828, 22.371], [7.662, 3.399, 14.655], [9.992, 8.827, 22.382], [3.304, 1.827, 23.9], [2.258, 5.522, 19.753], [3.62, 3.576, 22.083], [7.946, 7.373, 18.175], [10.453, 7.725, 15.052], [7.876, 8.852, 15.62], [3.625, 7.077, 22.091], [7.536, 1.844, 19.928], [4.74, 1.828, 22.37], [7.404, 0.075, 23.477], [0.86, 1.828, 23.859], [9.992, 1.827, 22.383], [2.154, 3.575, 23.481], [6.228, 3.444, 19.871], [1.839, 6.124, 16.004], [8.873, 7.079, 22.086], [6.104, 5.327, 23.848], [2.154, 7.076, 23.482], [6.151, 7.075, 21.889], [0.903, 7.079, 21.897], [7.411, 4.563, 18.721], [3.624, 0.079, 22.084], [8.602, 5.19, 16.417], [7.124, 8.575, 12.98], [2.159, 0.076, 23.482], [10.115, 3.613, 18.01], [5.999, 9.338, 14.888], [5.171, 0.294, 18.0], [0.012, 0.527, 18.088], [2.676, 3.382, 18.369], [0.856, 5.331, 23.849], [10.279, 8.814, 20.248], [8.546, 5.329, 23.9], [4.738, 5.326, 22.373], [9.023, 5.642, 18.374], [6.108, 1.829, 23.844], [5.285, 3.226, 18.073], [9.9, 8.849, 17.259], [9.604, 3.519, 15.979], [4.83, 5.211, 16.546], [8.877, 0.076, 22.091], [0.902, 0.075, 21.902], [6.152, 0.076, 21.891], [3.869, 5.133, 18.484], [9.988, 5.33, 22.376], [9.552, 1.62, 14.806], [3.348, 6.174, 13.521], [0.303, 6.7, 18.001], [8.064, 2.386, 16.973], [3.691, 1.412, 14.129], [8.317, 8.846, 17.39], [0.419, 3.918, 14.643], [6.634, 4.108, 16.606], [2.18, 8.608, 16.616], [9.118, 6.49, 12.785], [3.817, 1.944, 15.782], [4.953, 5.041, 20.142], [4.926, 1.792, 20.224], [4.364, 10.35, 14.099], [3.769, 7.05, 18.037], [10.233, 4.286, 11.62], [1.025, 3.729, 19.702], [2.67, 0.416, 18.617], [8.121, 1.902, 13.987], [7.008, 0.671, 14.272], [0.967, 7.458, 16.43], [3.883, 6.825, 15.599], [0.615, 2.931, 12.896], [2.114, 1.424, 13.651]]}, "structure_after_r2SCAN": {"cell_angstrom": [10.5, 10.5, 29.0], "elements": "O O O O Si O Si O O O O O Si O O Si Si Si O Si Si O O O Si O Si O O Si O O O Si O O O O O Si Si O O Si O O O O O Si Si O O O O O O Si Si O Si O O O Si Si O O Si O O Si O O Hf Hf O O O O O O O O O Hf Hf O Hf O Hf Hf Hf Hf O O Hf O Hf O O O O O O O O Hf Hf O Hf Hf Hf O O O Hf O O O O O O Hf O Hf O O O O O O Hf Hf O O O Hf O O O O Hf Hf O O O O V V O Lu O O O O O O O O Lu O V O V Lu Lu O", "tags": "101100001101111010111001000011101101111100010001011101000000111001010010112112121122211212111222212212111212222211222221211211111212212111122212111111111111111111111111", "positions_angstrom": [[3.789, 8.549, 9.756], [8.443, 6.073, 7.637], [4.519, 2.444, 12.874], [4.891, 10.508, 11.296], [9.724, 2.888, 8.118], [2.887, 0.908, 7.823], [4.263, 3.494, 6.791], [10.034, 6.24, 5.627], [0.794, 9.049, 9.941], [10.512, 0.733, 11.147], [4.219, 4.968, 6.124], [9.581, 6.439, 10.179], [3.786, 1.751, 8.964], [5.544, 6.415, 9.623], [10.349, 9.132, 12.51], [7.697, 0.242, 5.648], [3.936, 3.187, 11.539], [8.454, 5.959, 6.004], [7.446, 0.95, 10.879], [2.616, 5.807, 12.134], [6.016, 7.428, 12.707], [3.634, 6.554, 7.985], [2.22, 6.694, 5.821], [1.119, 6.417, 12.02], [1.938, 1.7, 6.736], [7.77, 4.581, 5.414], [6.352, 8.117, 5.908], [4.83, 7.526, 5.763], [7.544, 4.813, 9.839], [6.071, 0.354, 10.261], [5.18, 4.018, 10.895], [3.028, 2.708, 6.034], [8.92, 8.889, 8.839], [8.873, 5.465, 9.094], [8.655, 2.882, 6.931], [9.2, 2.002, 9.374], [4.694, 8.119, 12.081], [5.125, 9.064, 19.883], [3.274, 2.088, 10.491], [9.004, 1.446, 10.86], [7.491, 9.409, 8.291], [9.236, 10.458, 5.204], [0.541, 7.594, 7.722], [0.794, 9.769, 11.385], [6.641, 9.567, 5.176], [3.904, 3.24, 8.383], [10.012, 4.357, 8.753], [6.586, 9.507, 9.599], [6.643, 8.289, 7.49], [4.014, 6.945, 9.495], [6.177, 5.286, 10.583], [2.398, 9.717, 11.738], [7.672, 0.173, 7.282], [8.932, 2.244, 12.288], [0.144, 10.117, 7.489], [0.609, 8.67, 5.321], [5.844, 3.1, 6.62], [0.024, 8.908, 8.57], [0.727, 7.261, 6.121], [7.322, 1.73, 5.096], [10.147, 5.838, 11.626], [2.635, 4.088, 12.024], [3.214, 6.152, 10.644], [1.306, 0.767, 5.564], [0.179, 10.134, 5.859], [3.884, 9.229, 11.241], [0.671, 2.4, 7.537], [6.425, 6.043, 12.005], [3.73, 6.478, 6.388], [7.495, 7.1, 5.362], [5.311, 1.202, 9.1], [7.357, 3.101, 6.002], [10.188, 5.404, 20.032], [5.026, 8.792, 16.301], [7.527, 7.052, 23.33], [9.15, 1.664, 18.416], [10.537, 1.786, 20.093], [8.674, 1.803, 23.758], [8.014, 10.215, 18.317], [9.001, 3.554, 21.945], [5.72, 7.336, 14.302], [2.344, 8.672, 19.418], [3.424, 5.299, 23.755], [1.027, 3.55, 21.752], [0.988, 8.802, 23.71], [1.068, 10.393, 19.542], [9.158, 8.12, 13.665], [8.676, 8.801, 23.758], [6.34, 0.166, 19.605], [6.275, 3.555, 21.745], [3.963, 1.795, 17.719], [3.99, 9.02, 18.184], [1.194, 7.116, 19.717], [7.527, 3.553, 23.331], [3.43, 8.806, 23.754], [6.234, 8.804, 23.699], [4.866, 8.805, 22.225], [7.74, 3.415, 14.529], [10.118, 8.803, 22.236], [3.429, 1.803, 23.754], [2.371, 5.516, 19.588], [3.746, 3.553, 21.937], [8.104, 7.374, 18.045], [10.555, 7.583, 14.933], [7.99, 8.841, 15.502], [3.75, 7.053, 21.945], [7.661, 1.83, 19.788], [4.866, 1.805, 22.224], [7.53, 0.051, 23.331], [0.985, 1.804, 23.713], [10.118, 1.804, 22.237], [2.28, 3.551, 23.335], [6.352, 3.43, 19.727], [1.966, 5.99, 15.972], [8.999, 7.056, 21.94], [6.229, 5.304, 23.702], [2.28, 7.053, 23.336], [6.276, 7.051, 21.743], [1.028, 7.056, 21.751], [7.528, 4.568, 18.6], [3.749, 0.056, 21.938], [8.735, 5.191, 16.285], [7.204, 8.565, 12.882], [2.284, 0.052, 23.336], [10.244, 3.603, 17.875], [6.09, 9.334, 14.79], [5.331, 0.27, 17.883], [0.136, 0.527, 17.934], [2.809, 3.338, 18.266], [0.982, 5.307, 23.703], [10.394, 8.802, 20.093], [8.672, 5.306, 23.754], [4.863, 5.302, 22.227], [9.138, 5.627, 18.246], [6.234, 1.806, 23.698], [5.421, 3.222, 17.926], [10.064, 8.844, 17.095], [9.731, 3.517, 15.861], [4.934, 5.207, 16.418], [9.002, 0.053, 21.945], [1.028, 0.052, 21.756], [6.277, 0.052, 21.745], [3.983, 5.111, 18.35], [10.114, 5.306, 22.23], [9.63, 1.605, 14.716], [3.373, 6.207, 13.452], [0.4, 6.694, 17.874], [8.184, 2.389, 16.842], [3.73, 1.366, 14.068], [8.483, 8.843, 17.261], [0.523, 3.908, 14.506], [6.746, 4.131, 16.461], [2.32, 8.505, 16.397], [9.135, 6.437, 12.755], [3.893, 1.904, 15.705], [5.065, 5.008, 20.004], [5.05, 1.765, 20.06], [4.417, 10.316, 14.012], [3.924, 7.038, 17.93], [10.279, 4.264, 11.546], [1.151, 3.71, 19.563], [2.796, 0.373, 18.48], [8.188, 1.897, 13.92], [7.064, 0.674, 14.196], [1.088, 7.362, 16.298], [3.957, 6.843, 15.52], [0.687, 2.881, 12.789], [2.149, 1.368, 13.594]]}, "run_times": ["melt and quench of 2 cells with the learned potential PET-MAD, 64 runs (168 atoms): 2,407 to 5,410 s each on 4 vCPUs (AMD EPYC, Intel Xeon).", "r²SCAN relaxation, 128 runs (168 atoms): 108 to 1,601 s each on 16 vCPUs (AMD EPYC, Intel Xeon).", "HSE06 single point, 4 runs (168 atoms): 664 to 1,218 s each on 16 vCPUs (AMD EPYC, Intel Xeon)."]}